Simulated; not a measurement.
{"reaction": "GeMe2(NH2)2 → GeMe(NH2)2 + Me", "what": "Loss of Me from diaminodimethylgermane as a radical, in the gas", "ligands": {"Me": "methyl", "NH2": "amido"}, "about": "Each species is calculated as one uncharged molecule in vacuum, in its lowest form found, whatever its form in a real solid, liquid or vapour. Molecules are chosen to fill series, and some have never been made.", "series": ["Loss of Me from MMe2(NH2)2 as a radical, in the gas", "Loss of X from Ge(NH2)2X2 as a radical, in the gas", "Loss of Me from GeMe2Z2 as a radical, in the gas", "Loss of Me from GeMeₙ(NH2)₄₋ₙ as a radical, in the gas"], "method": {"program": "The DFT code, in Gaussian basis sets, with all electrons and scalar relativity (X2C).", "structures": "Shapes, conformers and spins were searched with the learned potential OrbMol-v2. The lowest few of each spin were then relaxed in PBE0-D3(BJ), which also gave the harmonic vibrations. That used x2c-TZVPPall on C and H, and the energies' basis on other atoms.", "energies": "Single points on those structures, each with a search for lower electronic states, in x2c-TZVPPall (quadruple zeta from K on) with added diffuse functions, and with no counterpoise correction. Open shells are unrestricted, and so is a singlet where that lowers it. Each species has the spin that is lowest in ωB97M-V, which is the main method. ωB97M(2) is a double hybrid.", "CCSD(T)": "On restricted Hartree–Fock orbitals, in x2c-TZVPPall, plus MP2's change on going to x2c-QZVPPall with added diffuse functions. Hf to Hg instead have cc-pwCVTZ-PP and cc-pwCVQZ-PP, with core potentials. The valence is correlated, with any shells just under it, and the rest is frozen. It isn't extrapolated to a complete basis.", "thermal_terms": "An ideal gas at 1 bar, of rigid rotors with PBE0-D3(BJ)'s unscaled harmonic vibrations. The entropy of modes under about 100 cm⁻¹ is damped by Grimme's formula. Only one conformer counts, so entropies and free energies of floppy molecules are rough. All the methods share these terms, and the spin–orbit shift.", "charges_and_bond_orders": "Intrinsic charges and spin populations come from the DFT code's own form of intrinsic atomic orbitals, and bond orders are Wiberg–Mayer indices in similar orbitals.", "spin_orbit_coupling": "Only degenerate radicals' first-order lowering is counted, from their PBE0 orbitals, or for a free atom from the DFT code's built-in PBE atom."}, "check_against_measurements": "On 36 measured main-group bond enthalpies (nearly all to H, halogens or alkyls, and none of them to Ga or In), ωB97M-V is off by a mean of 10 kJ/mol (3.1%), and passes the marks that were set beforehand. Its changes between like molecules are 18% off, and 40 of the 40 clear ones have the right sign. The other methods' mean errors are PBE0-D3(BJ) 4.7% on 39, r²SCAN-D4 5.4% on 39, ωB97M(2) 3.3%, CCSD(T) 3.3% on 38. Cases that the two ωB97M functionals were probably fitted to don't count for those.", "check_of_the_search": "Of 139 random reactions that were searched again, with 2.5 times the effort and other random starts, 0 of 263 species and 2 of 32 saddles came out over 4 kJ/mol lower. The largest fall in a barrier was 41 kJ/mol (13%). The reaction enthalpies moved by a mean of 0.1 kJ/mol (0.04%). That leaves out 1 whose repeat hadn't ended.", "products_less_reactants": {"enthalpy_at_298_K_kJ_per_mol": {"ωB97M-V": 325.7, "PBE0-D3(BJ)": 315.2, "r²SCAN-D4": 294.5, "ωB97M(2)": 333.7, "CCSD(T)": 330.6}, "agreement": "The 5 values agree on its sign. They span 39 kJ/mol, or 12% of ωB97M-V's.", "its_parts_kJ_per_mol": {"ωB97M-V electronic energy": 341.1, "spin–orbit shift": 0.0, "PBE0-D3(BJ) zero-point energy": -20.3, "heating to 298 K": 4.9}, "PBE0-D3(BJ)_entropy_at_298_K_J_per_mol_K": 172, "ωB97M-V_Gibbs_energy_at_1_bar_kJ_per_mol": {"298 K": 274, "500 K": 239, "700 K": 204}, "D3(BJ)_dispersion's_part_of_PBE0's_value_kJ_per_mol": 7.4}, "the_broken_bond_in_PBE0-D3(BJ)": {"ligand": "Me", "distances_Å": {"Ge–C": 1.936}, "bond_order": 0.9, "relaxed_force_constant_N_per_m": 272, "ligand's_intrinsic_charge_e": -0.25, "ligand's_Bader_charge_e": -0.38, "electronic_energy_to_part_the_unrelaxed_fragments_kJ_per_mol": 390, "their_relaxation_afterwards_kJ_per_mol": {"the rest": -27, "the ligand": -33}}, "ceilings_on_the_rate": {"method": "A rough ceiling, as no path was searched: the equilibrium constant, times the rate at which the two products would rejoin if every collision of hard spheres 5 Å across did so, and at most kT/h. A barrier to rejoining, a change of spin or the need to line up makes the real rate lower, perhaps by powers of ten. It's the forward rate alone, in the high-pressure limit, so a small molecule at a reactor's pressure can be far slower, and a surface far faster. The rates aren't checked against measurements, and an error of 10 kJ/mol changes one 8-fold at 300 °C. The methods share their entropies, whose error can be tenfold too, and isn't in the spread.", "200 °C": {"log10_of_the_rate_per_s": {"ωB97M-V": -16.9, "PBE0-D3(BJ)": -15.7, "r²SCAN-D4": -13.5, "ωB97M(2)": -17.8, "CCSD(T)": -17.4}, "spread_across_methods_in_powers_of_ten": 4.3, "in_ωB97M-V": {"set_by": "the products' parting", "ΔH_kJ_per_mol": 326, "log10_of_the_prefactor_of_exp(−ΔH/RT)_per_s": 19.1}}, "300 °C": {"log10_of_the_rate_per_s": {"ωB97M-V": -10.6, "PBE0-D3(BJ)": -9.7, "r²SCAN-D4": -7.8, "ωB97M(2)": -11.4, "CCSD(T)": -11.1}, "spread_across_methods_in_powers_of_ten": 3.6, "in_ωB97M-V": {"set_by": "the products' parting", "ΔH_kJ_per_mol": 325, "log10_of_the_prefactor_of_exp(−ΔH/RT)_per_s": 19.0}}, "400 °C": {"log10_of_the_rate_per_s": {"ωB97M-V": -6.2, "PBE0-D3(BJ)": -5.4, "r²SCAN-D4": -3.8, "ωB97M(2)": -6.9, "CCSD(T)": -6.6}, "spread_across_methods_in_powers_of_ten": 3.0, "in_ωB97M-V": {"set_by": "the products' parting", "ΔH_kJ_per_mol": 325, "log10_of_the_prefactor_of_exp(−ΔH/RT)_per_s": 19.0}}}, "species": [{"species": "GeMe2(NH2)2", "name": "diaminodimethylgermane", "formula": "C2H10GeN2", "spin": "singlet", "starts_relaxed": {"by the learned potential": 32, "by DFT, until clearly higher": 3}, "in_PBE0-D3(BJ)": {"bonds_to_the_centre": [{"ligand": "Me", "count": 2, "distances_Å": {"Ge–C": 1.936}, "bond_order": 0.9, "relaxed_force_constant_N_per_m": 272, "ligand's_intrinsic_charge_e": -0.25}, {"ligand": "NH2", "count": 2, "distances_Å": {"Ge–N": 1.848}, "bond_order": 0.85, "relaxed_force_constant_N_per_m": 298, "ligand's_intrinsic_charge_e": -0.36}], "angles_degrees": {"C–Ge–C": [115], "C–Ge–N": [106], "N–Ge–N": [117]}, "centre's_charge_e": {"intrinsic": 1.22, "Bader": 1.91}, "dipole_moment_D": 1.11, "highest_filled_level_eV": -6.66, "orbital_gap_eV": 6.23, "zero_point_energy_kJ_per_mol": 328.1, "entropy_at_298_K_J_per_mol_K": 384, "strongest_harmonic_infrared_bands_[cm⁻¹,km/mol]": [[240, 65], [531, 324], [675, 75], [824, 55], [1579, 56]], "atoms_Å": "Ge 0.000 0.000 0.000; C -0.145 0.618 -1.829; H -0.444 -0.203 -2.480; H 0.814 1.004 -2.179; H -0.882 1.418 -1.897; C -1.627 -0.718 0.765; H -2.406 0.043 0.768; H -1.964 -1.577 0.187; H -1.455 -1.040 1.794; N 0.438 1.482 1.013; H 1.271 1.967 0.708; H 0.531 1.300 2.003; N 1.219 -1.389 -0.019; H 1.378 -1.818 0.882; H 2.119 -1.149 -0.411"}}, {"species": "GeMe(NH2)2", "name": "diamido(methyl)germanium", "formula": "CH7GeN2", "spin": "doublet", "⟨S²⟩_in_ωB97M-V": 0.754, "starts_relaxed": {"by the learned potential": 32, "by DFT, until clearly higher": 2}, "in_PBE0-D3(BJ)": {"bonds_to_the_centre": [{"ligand": "Me", "count": 1, "distances_Å": {"Ge–C": 1.964}, "bond_order": 0.92, "relaxed_force_constant_N_per_m": 225, "ligand's_intrinsic_charge_e": -0.23}, {"ligand": "NH2", "count": 2, "distances_Å": {"Ge–N": 1.849}, "bond_order": 0.97, "relaxed_force_constant_N_per_m": 293, "ligand's_intrinsic_charge_e": -0.31}], "angles_degrees": {"C–Ge–N": [106, 108], "N–Ge–N": [103]}, "centre's_charge_e": {"intrinsic": 0.85, "Bader": 1.37}, "centre's_intrinsic_spin_population": 0.62, "dipole_moment_D": 1.16, "highest_filled_level_eV": -5.03, "orbital_gap_eV": 2.99, "zero_point_energy_kJ_per_mol": 229.6, "entropy_at_298_K_J_per_mol_K": 361, "strongest_harmonic_infrared_bands_[cm⁻¹,km/mol]": [[542, 85], [577, 197], [664, 84], [1564, 38], [3555, 30]], "atoms_Å": "Ge 0.000 0.000 0.000; C 1.471 -1.205 0.491; H 2.230 -0.617 1.009; H 1.110 -2.003 1.140; H 1.903 -1.644 -0.406; N -0.464 0.901 1.546; H -1.300 1.466 1.479; H -0.558 0.302 2.356; N 0.688 1.344 -1.073; H 0.636 1.161 -2.066; H 0.273 2.250 -0.894"}}, {"species": "Me", "name": "methyl radical", "formula": "CH3", "smiles": "[CH3]", "spin": "doublet", "⟨S²⟩_in_ωB97M-V": 0.753}], "run_times": ["search over shapes, conformers and spins, with the learned potential OrbMol-v2, 3 runs (4 to 15 atoms): 14 to 121 s each on 4 vCPUs (AMD EPYC).", "PBE0-D3(BJ) relaxations and vibrations, in the DFT code, 3 runs (4 to 15 atoms): 14 to 286 s each on 4 vCPUs (AMD EPYC, Intel Xeon).", "single points in four functionals, with PBE0's charges and bond orders, in the DFT code, 3 runs (4 to 15 atoms): 15 to 106 s each on 4 vCPUs (AMD EPYC).", "CCSD(T) in a triple-zeta basis, and MP2 in a quadruple-zeta one, in the DFT code, 2 runs (11 to 15 atoms): 80 to 120 s each on 16 vCPUs (AMD EPYC).", "CCSD(T) in a triple-zeta basis, and MP2 in a quadruple-zeta one, in the DFT code (4 atoms): 4 s on 4 vCPUs (AMD EPYC).", "PBE0-D3(BJ) single points of the two unrelaxed fragments, in the DFT code (11 atoms): 6 s on 4 vCPUs (AMD EPYC)."]}